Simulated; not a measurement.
{"material": "amorphous SiO₂/largely crystalline HfO₂ with an oxide layer of 50% Pm and 50% Zr, at 3.6×10¹⁴ cations/cm²", "family": "thinner and thicker dipole layers between amorphous silica and largely crystalline hafnia", "design": {"dopant": "Pm", "codopant": "Zr", "share": 50, "cations": 4}, "added_cations_1e14_per_cm2": {"Pm": 1.81, "Zr": 1.81}, "method": "Learned potentials made this structure. NEP89 quenched the two films, and PET-MAD relaxed them, and then, with every mass set to 25 u, melted the middle of the stack at 5000 K, held it at 3200 K for 4.5 ps, cooled it to 1400 K in 9 ps and then to 100 K, and relaxed it. r²SCAN in our DFT code at 500 eV (PAW, Γ point, dipole correction) then relaxed it for up to 12 steps, towards 0.12 eV/Å. Atoms tagged 0 stayed where the potentials put them, and those tagged 2 moved as one body. The undoped stacks' and crystalline oxides' values were calculated beforehand in our DFT code, with the same PAW files. A threshold shift is the vacuum step of a blank, which is the same stack with a layer of HfO₂, less this stack's. The learned potential is poor for open 4f shells, so it melted La in place of Pm, and only the DFT relaxation tells the two apart. There Pm is trivalent, with its 4f electrons held in the core, so their levels are left out of the gap. The blank's layer has as many cations as this one. What HSE06 adds to the blank is taken from a blank with eight. No cell was tested for whether bonds still join the silica to the hafnia.", "check_against_measurements": "At this dose the method failed its check. With La, Al and Y, mean shifts from the blank were 0.165 V off, where predicting no shift gives 0.166, though the three came out in the measured order. From the stack with no layer, which wasn't the check's zero, they were 0.05 V off. The measured values were interpolated or scaled from other doses, and the other elements and quantities are unchecked at this one. No measured shift was compared for Pm. No measured shift was compared for Zr.", "limits": "There is no silicon channel, gate metal or fixed charge, and the layer was put at the interface by hand. The potentials have no explicit long-range electrostatics. PET-MAD's energies favour large dipoles more than r²SCAN's do, so it probably exaggerates differences between layers. The slab's free faces can set its gap. The melt's height is fixed by an assumed volume for each oxide, which the added thickness mostly repeats.", "note": "This is one small glass. Its step scatters from glass to glass by 0.6 to 1.2 V, depending on the layer, so only the mean of many is a prediction. A state's shares are as our DFT code divides it among the atoms, and another division would give other shares.", "caution": "Some of these results are doubtful; see the notes after them.", "zero_of_the_shifts": "The blank only adds HfO₂ to HfO₂, which should shift nothing, yet its vacuum step lies 0.21 ± 0.05 V from that of the stack with no layer, for an unknown cause. So the zero of these shifts is unsure by about that much, and those from the blank were mostly more negative than the measured ones.", "threshold_shift_of_all_cells_V": {"mean": -0.258, "standard_error": 0.069, "cells": 127, "mean_from_the_stack_with_no_layer": -0.045}, "r2SCAN": {"vacuum_step_hafnia_less_silica_eV": -1.754, "slab_gap_eV": 4.179, "highest_filled_state_shares": {"O": 0.95, "Si": 0.0, "Hf": 0.05, "Zr": 0.0, "Pm": 0.0}, "lowest_empty_state_shares": {"O": 0.45, "Si": 0.0, "Hf": 0.52, "Zr": 0.01, "Pm": 0.01}, "threshold_shift_V": 0.094, "largest_force_left_eV_per_angstrom": 0.532, "dopants": {"Pm": {"effective_coordination_number": 4.54, "oxygen_bond_angstrom": 2.365, "share_of_its_oxygens_on_Si": 0.44, "share_of_its_oxygens_on_Hf": 0.67}, "Zr": {"effective_coordination_number": 5.13, "oxygen_bond_angstrom": 2.071, "share_of_its_oxygens_on_Si": 0.36, "share_of_its_oxygens_on_Hf": 0.82}}, "Si_O_Si_bridges": 40, "oxygens_on_one_Si": 16, "O_O_bonds": 0}, "structure_from_the_learned_potentials": {"cell_angstrom": [10.5, 10.5, 28.0], "elements": "O Si O O O O Si O O O Si O O O Si O O Si O Si O Si O O O Si O Si Si O Si Si O O O O Si O O O O O Si O O O O O Si Si Si Si O O O O O O O O Si O O Si Si Si O O Si O Si O O Hf O Hf Hf Hf Hf O Hf O Hf Hf O O Hf O Hf O Hf O Hf O O Hf O O O Hf O Hf O O O O O O O O O O Hf O O O O O O O O O O O Hf Hf Hf O Hf O O Hf O O O O Hf O Hf O Hf O O O Zr O Pm O O O O Zr O O Pm", "tags": "01010000100110100100010101110100001000111101111011010101101111101001001111221122122112121211222211111221222112212122211112221221111212111222212111111111111", "positions_angstrom": [[2.121, 7.28, 5.296], [6.31, 9.406, 9.859], [10.264, 1.556, 8.031], [5.573, 3.256, 14.555], [2.691, 8.242, 7.785], [8.355, 8.876, 6.85], [4.831, 10.38, 6.179], [0.05, 10.174, 6.07], [5.866, 3.038, 9.748], [6.27, 8.581, 8.418], [0.687, 0.964, 6.807], [4.005, 5.286, 13.66], [1.153, 2.745, 10.195], [10.127, 7.461, 5.667], [1.863, 7.676, 11.299], [0.096, 8.623, 8.083], [5.405, 4.219, 6.446], [5.86, 4.656, 9.951], [1.073, 3.748, 7.636], [0.381, 2.865, 8.79], [3.674, 9.359, 5.601], [8.713, 3.955, 10.497], [3.021, 3.514, 5.772], [7.355, 8.799, 10.908], [0.8, 4.905, 5.312], [4.236, 0.77, 16.591], [5.967, 1.477, 11.995], [2.953, 0.933, 14.028], [0.868, 6.426, 5.879], [7.949, 2.356, 15.368], [1.425, 3.586, 6.06], [3.498, 0.993, 8.402], [4.831, 1.484, 5.705], [4.603, 10.494, 7.772], [6.685, 0.508, 9.618], [6.742, 6.724, 6.688], [9.913, 8.779, 6.62], [4.023, 2.496, 8.004], [3.334, 0.876, 9.986], [9.956, 4.384, 11.478], [2.382, 8.554, 14.247], [7.582, 4.215, 13.187], [6.857, 8.356, 6.932], [4.843, 4.933, 11.201], [3.185, 6.862, 11.752], [9.468, 3.678, 9.101], [7.442, 4.985, 10.306], [1.055, 6.288, 7.498], [3.53, 5.316, 12.089], [7.706, 3.33, 16.613], [1.317, 7.613, 8.388], [0.94, 7.836, 14.056], [0.813, 2.128, 5.657], [0.728, 7.557, 12.442], [2.126, 0.716, 7.55], [2.248, 9.196, 10.953], [3.017, 2.536, 13.974], [6.137, 9.443, 5.936], [8.055, 2.513, 11.022], [1.309, 7.094, 9.904], [3.501, 10.202, 11.092], [0.529, 2.436, 12.788], [8.757, 2.991, 17.803], [5.452, 5.758, 7.059], [6.61, 1.828, 10.541], [3.242, 7.932, 6.268], [4.287, 6.706, 6.452], [4.863, 9.416, 10.692], [4.372, 2.923, 6.461], [5.309, 5.519, 8.666], [0.851, 3.509, 11.633], [9.932, 8.509, 14.378], [6.257, 7.16, 13.869], [7.074, 2.347, 13.446], [2.673, 3.402, 20.683], [4.424, 4.817, 21.169], [9.121, 9.065, 16.192], [1.077, 0.253, 17.05], [4.423, 10.064, 21.182], [6.178, 5.929, 20.889], [6.285, 9.114, 18.418], [9.672, 3.399, 20.687], [0.923, 4.814, 21.169], [6.046, 5.463, 17.843], [8.538, 0.883, 13.415], [2.673, 0.677, 20.886], [9.486, 6.881, 18.892], [4.422, 8.69, 22.654], [1.45, 6.411, 16.889], [7.919, 3.441, 22.642], [2.53, 8.689, 18.636], [3.074, 10.252, 17.134], [9.674, 2.148, 22.271], [2.673, 8.65, 20.699], [4.42, 3.445, 22.64], [0.924, 10.062, 21.182], [4.327, 1.906, 19.181], [10.037, 5.739, 17.324], [1.115, 10.082, 19.001], [3.724, 3.869, 15.217], [4.973, 5.427, 16.027], [7.925, 4.814, 21.172], [0.923, 6.248, 22.7], [8.44, 8.296, 17.991], [4.424, 1.006, 22.699], [6.17, 3.404, 20.685], [6.171, 8.652, 20.699], [1.337, 2.116, 17.887], [7.837, 5.59, 19.023], [0.924, 1.004, 22.701], [0.926, 3.443, 22.64], [7.502, 0.106, 19.057], [2.674, 7.395, 22.278], [2.35, 4.544, 16.742], [7.929, 6.248, 22.703], [9.673, 0.671, 20.891], [6.176, 0.677, 20.889], [7.502, 4.914, 16.172], [6.332, 3.237, 17.55], [1.065, 6.488, 14.958], [3.145, 7.445, 17.142], [9.675, 5.927, 20.885], [9.672, 8.648, 20.698], [4.423, 6.25, 22.698], [0.059, 3.676, 17.507], [7.922, 10.062, 21.184], [6.174, 2.152, 22.27], [0.691, 8.721, 16.781], [2.942, 3.338, 18.561], [5.661, 0.404, 17.306], [1.521, 0.673, 14.863], [2.674, 2.153, 22.268], [4.442, 9.414, 19.134], [2.672, 5.929, 20.884], [3.798, 2.338, 16.69], [1.034, 7.225, 18.858], [6.205, 1.795, 18.962], [7.924, 1.003, 22.704], [9.675, 7.395, 22.278], [0.924, 8.69, 22.654], [6.175, 7.398, 22.28], [5.884, 7.406, 17.537], [7.919, 8.689, 22.656], [4.445, 4.784, 18.941], [6.39, 5.258, 14.371], [9.747, 0.449, 16.226], [7.807, 9.01, 13.077], [1.194, 4.48, 19.042], [3.309, 0.306, 12.586], [2.176, 4.438, 11.878], [4.222, 0.359, 14.989], [10.137, 1.734, 14.439], [0.03, 3.27, 15.584], [7.366, 9.208, 15.399], [4.376, 7.934, 15.152]]}, "structure_after_r2SCAN": {"cell_angstrom": [10.5, 10.5, 28.0], "elements": "O Si O O O O Si O O O Si O O O Si O O Si O Si O Si O O O Si O Si Si O Si Si O O O O Si O O O O O Si O O O O O Si Si Si Si O O O O O O O O Si O O Si Si Si O O Si O Si O O Hf O Hf Hf Hf Hf O Hf O Hf Hf O O Hf O Hf O Hf O Hf O O Hf O O O Hf O Hf O O O O O O O O O O Hf O O O O O O O O O O O Hf Hf Hf O Hf O O Hf O O O O Hf O Hf O Hf O O O Zr O Pm O O O O Zr O O Pm", "tags": "01010000100110100100010101110100001000111101111011010101101111101001001111221122122112121211222211111221222112212122211112221221111212111222212111111111111", "positions_angstrom": [[2.121, 7.28, 5.296], [6.43, 9.415, 9.851], [10.264, 1.556, 8.031], [6.161, 3.433, 14.213], [2.691, 8.242, 7.785], [8.355, 8.876, 6.85], [4.831, 10.38, 6.179], [0.05, 10.174, 6.07], [6.063, 3.034, 9.62], [6.27, 8.581, 8.418], [0.687, 0.964, 6.807], [4.077, 5.441, 13.564], [1.171, 2.732, 10.182], [10.127, 7.461, 5.667], [2.043, 7.603, 11.218], [0.096, 8.623, 8.083], [5.405, 4.219, 6.446], [5.968, 4.645, 9.886], [1.073, 3.748, 7.636], [0.381, 2.865, 8.79], [3.674, 9.359, 5.601], [8.83, 4.078, 10.452], [3.021, 3.514, 5.772], [7.473, 8.89, 10.96], [0.8, 4.905, 5.312], [4.787, 0.769, 16.276], [6.25, 1.485, 11.931], [3.373, 1.044, 13.858], [0.868, 6.426, 5.879], [8.474, 2.459, 15.108], [1.425, 3.586, 6.06], [3.498, 0.993, 8.402], [4.831, 1.484, 5.705], [4.603, 10.494, 7.772], [6.837, 0.504, 9.532], [6.742, 6.724, 6.688], [9.913, 8.779, 6.62], [4.023, 2.496, 8.004], [3.354, 0.874, 9.974], [10.139, 4.556, 11.303], [2.692, 8.46, 14.058], [8.192, 4.282, 12.962], [6.857, 8.356, 6.932], [5.02, 4.81, 11.194], [3.459, 6.859, 11.471], [9.481, 3.706, 9.034], [7.529, 5.057, 10.243], [1.055, 6.288, 7.498], [3.7, 5.339, 11.974], [8.189, 3.345, 16.41], [1.317, 7.613, 8.388], [1.267, 7.711, 14.001], [0.813, 2.128, 5.657], [1.027, 7.296, 12.428], [2.126, 0.716, 7.55], [2.333, 9.153, 10.91], [3.516, 2.63, 13.69], [6.137, 9.443, 5.936], [8.216, 2.576, 10.964], [1.327, 7.068, 9.884], [3.587, 10.159, 11.01], [0.67, 2.707, 12.813], [8.976, 2.796, 17.752], [5.452, 5.758, 7.059], [6.775, 1.831, 10.436], [3.242, 7.932, 6.268], [4.287, 6.706, 6.452], [4.965, 9.425, 10.614], [4.372, 2.923, 6.461], [5.309, 5.519, 8.666], [0.983, 3.642, 11.545], [10.248, 8.456, 14.218], [6.786, 7.23, 13.738], [7.581, 2.391, 13.148], [3.357, 3.393, 20.372], [5.108, 4.807, 20.857], [9.715, 9.139, 16.06], [1.66, 0.305, 16.871], [5.107, 10.054, 20.871], [6.862, 5.919, 20.577], [6.988, 9.208, 17.724], [10.356, 3.389, 20.376], [1.607, 4.805, 20.857], [6.647, 5.485, 17.657], [8.918, 0.798, 13.343], [3.357, 0.667, 20.575], [10.102, 6.914, 18.688], [5.106, 8.68, 22.343], [2.013, 6.14, 16.858], [8.604, 3.432, 22.33], [3.262, 8.688, 18.322], [3.654, 10.229, 16.83], [10.358, 2.138, 21.959], [3.357, 8.641, 20.387], [5.104, 3.435, 22.328], [1.608, 10.053, 20.871], [5.006, 1.935, 18.89], [10.58, 5.562, 17.3], [1.82, 10.046, 18.758], [4.342, 3.893, 14.957], [5.608, 5.481, 15.703], [8.609, 4.805, 20.861], [1.607, 6.239, 22.388], [9.004, 8.249, 17.756], [5.108, 0.996, 22.388], [6.855, 3.395, 20.373], [6.855, 8.642, 20.388], [1.848, 2.114, 17.888], [8.473, 5.528, 18.79], [1.608, 0.995, 22.389], [1.61, 3.434, 22.328], [8.126, 0.09, 18.697], [3.358, 7.386, 21.967], [3.142, 4.503, 16.521], [8.613, 6.239, 22.391], [10.357, 0.662, 20.58], [6.86, 0.667, 20.577], [8.179, 4.952, 16.034], [6.723, 3.289, 17.149], [1.374, 6.442, 14.998], [3.628, 7.357, 16.832], [10.359, 5.917, 20.573], [10.356, 8.638, 20.386], [5.108, 6.24, 22.387], [0.386, 3.517, 17.764], [8.606, 10.052, 20.873], [6.858, 2.143, 21.958], [1.165, 8.864, 16.57], [3.606, 3.281, 18.26], [6.248, 0.552, 16.932], [1.978, 0.843, 14.749], [3.358, 2.144, 21.957], [5.152, 9.433, 18.754], [3.356, 5.919, 20.572], [4.269, 2.298, 16.4], [1.627, 7.239, 18.595], [6.895, 1.812, 18.629], [8.608, 0.994, 22.393], [10.359, 7.385, 21.967], [1.608, 8.68, 22.343], [6.859, 7.388, 21.968], [6.381, 7.36, 17.352], [8.603, 8.679, 22.344], [5.052, 4.797, 18.689], [7.167, 5.343, 14.252], [10.248, 0.539, 16.161], [8.127, 9.068, 13.063], [1.893, 4.558, 18.738], [3.47, 0.283, 12.47], [2.342, 4.506, 11.714], [4.711, 0.429, 14.674], [10.491, 1.838, 14.466], [0.408, 3.223, 15.826], [7.749, 9.243, 15.649], [4.629, 7.596, 14.817]]}, "notes_on_the_results": {"known_limit": "Where our DFT code holds a lanthanide's 4f shell in the core, it uses pslibrary's PAW files with an added f projector. That projector was set by agreement with VASP, so a repeat in VASP isn't wholly independent. "}, "run_times": ["melt and quench of 2 cells with the learned potential PET-MAD, 64 runs (155 atoms): 2,363 to 4,359 s each on 4 vCPUs (AMD EPYC, Intel Xeon).", "r²SCAN relaxation in our DFT code, 127 runs (155 atoms): 109 to 729 s each on 16 vCPUs (AMD EPYC, Intel Xeon).", "HSE06 single point in our DFT code, 4 runs (155 atoms): 402 to 594 s each on 16 vCPUs (AMD EPYC)."]}